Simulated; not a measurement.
{"formula": "La3ZrP5", "space_group": "P6_3/mcm", "property": "orbital make-up of the electronic states", "method": {"name": "r²SCAN, with Löwdin's projections of the states", "program": "our DFT code", "known_error": "In our tests on 61 crystals, our DFT code and VASP agreed within 0.05 eV on a centre and 1 point on a share nine times in ten, but another choice of orbitals often changes a share by 10 to 60% of itself, and typically moves a centre by 0.1 eV, or by 0.3 for an early metal's d and 0.7 for a metal's p."}, "notes": ["Our DFT code projects the states on free atoms' orbitals, made orthogonal by Löwdin's method, and our own script averages over energy, so counts and shares are approximate.", "A shell's centre is the mean energy of the middle 80% of its filled states, over all its element's atoms, and its marks are the means around their 10% and 90% points. Its count includes its share of the bonds, so a formally empty shell has one too.", "Energies are from the Fermi level, and states are counted down to −12 eV, or −17 for La 5d, Zr 4d and P 3p. A shell may have gaps between its marks, so its centre is a mean and needn't be a level. Weight in a distant band can pull a mark far out, and the centre too.", "Densities of states are of both spins, and are converged to about 5%, except beside narrow peaks and in dips. Those at the Fermi level are averaged over about 0.1 eV, so beside a steep edge they take in its tail.", "The rest of the states lies in shells that aren't named, such as most elements' outer s, or in no orbital, as between the atoms. Most metals' empty p shells aren't projected on, so their neighbours' counts and shares take in part of that weight.", "The d shell of La is wide enough to take in part of the neighbours' states, so its weight in the filled states and at the Fermi level can be too high.", "The f shell of La is empty in the free atom, so its count is mixed in from other states, and its weight in the filled states and at the Fermi level depends much on the projection."], "structure": {"cell": {"a": 8.824, "c": 6.002}, "sites": [["La", "6g", 0.3848, 0, 0.25], ["Zr", "2b", 0, 0, 0], ["P", "4d", "1/3", "2/3", 0], ["P", "6g", 0.751, 0, 0.25]], "relaxed_in": "r²SCAN", "starting_structure": "a calculated one from the Alexandria database"}, "values": {"filled_shells": {"La 5d": {"electrons_per_atom": 2.0, "centre_eV": null, "lower_mark_eV": null, "upper_mark_eV": -1.0}, "La 4f": {"electrons_per_atom": 0.2, "centre_eV": -1.5, "lower_mark_eV": -4.8, "upper_mark_eV": -0.4}, "Zr 4d": {"electrons_per_atom": 2.9, "centre_eV": null, "lower_mark_eV": null, "upper_mark_eV": -1.0}, "P 3p": {"electrons_per_atom": 3.7, "centre_eV": -2.23, "lower_mark_eV": -4.0, "upper_mark_eV": -0.7}}, "states_at_the_fermi_level_per_eV_per_atom": 0.24, "mean_states_per_eV_per_atom_in_ranges_from_the_fermi_level": {"−1.5 to 0 eV": 0.61, "−0.3 to 0 eV": 0.3, "0 to 0.3 eV": 0.28, "0 to 1.5 eV": 0.33}, "shares_at_the_fermi_level_percent": {"P 3p": 71, "La 5d": 10, "Zr 4d": 8, "La 4f": 7, "the rest": 5}, "states_at_the_fermi_level_per_eV_per_atom_of_its_element": {"La 5d": 0.069, "La 4f": 0.049, "Zr 4d": 0.17, "P 3p": 0.31}}, "ground_state": {"method": "r²SCAN", "program": "our DFT code", "energy_above_hull_meV_per_atom": 122, "magnetic_order": "none"}, "notes_on_the_results": {"notes": ["Part of La 5d lies far down, among the s bands, which pull its lower mark down to −9.6 eV, and can pull its centre too, which comes out at −3.24 eV, so neither is given as a value.", "Part of Zr 4d lies far down, among the s bands, which pull its lower mark down to −8.1 eV, and can pull its centre too, which comes out at −2.88 eV, so neither is given as a value.", "Within 1.5 eV of the Fermi level the density of states, per eV and atom and averaged over about 0.1 eV, is highest (1.08) at the lower end of that range. Within 1.5 eV of the Fermi level it is lowest (0.033) at +0.75 eV."]}, "run_times": {"this_property": ["Our DFT code, r²SCAN single point with density of states (18 atoms, 150 k-points, 891-point k-mesh for the density of states): 41 s on 16 vCPUs (Intel Xeon)."]}}